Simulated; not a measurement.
{"formula": "Mg3Bi2", "space_group": "P-3m1", "property": "core-level binding energy in X-ray photoemission", "of": {"line": "Bi 4f7/2"}, "method": {"name": "HSE06 without the valence electrons' spin–orbit coupling, with a core electron taken out of one atom in a supercell of 45 atoms, and the valence electrons relaxed (ΔSCF)", "program": "dft", "known_error": "In our tests without moments, this calculation in HSE06 put 15 measured lines of elements past Ti too low by 0.4 to 2.8 eV, so only differences between one element's crystals should be set against measurements."}, "notes": ["The hole leaves the supercell charged. The DFT code adds 0.13 eV for its periodic images, with the electrons' permittivity of 14.0 to 16.7 that it gives in r²SCAN.", "Counted from the valence band's top, an energy tells as much of that top as of the atom's charge, and a spectrum that is counted from the Fermi level would lie higher.", "If the valence band's top is mainly of the p states of Bi, spin–orbit coupling would raise it, and the energy with it, by tenths of an eV.", "The energies are the calculation's own, with no measured line to set their scale. In the supercell, the DFT code's search for a lower state of the electrons was off. Satellites, vibrations and surfaces are left out.", "The remaining notes are on the crystal's structure and ground state.", "Without spin–orbit coupling, the gap in r²SCAN+rVV10 of a compound of Pb, Bi or Po can be far wider than the real one, as it is in PbTe and Bi₂Te₃.", "With spin–orbit coupling a gap in r²SCAN+rVV10 is usually too narrow, so it needn't be nearer the real one than the gap without."], "structure": {"cell": {"a": 4.647, "c": 7.373}, "sites": [["Mg", "1a", 0, 0, 0], ["Mg", "2d", "1/3", "2/3", 0.3711], ["Bi", "2d", "1/3", "2/3", 0.7773]], "relaxed_in": "r²SCAN+rVV10", "starting_structure": "a calculated one from the Materials Project"}, "values": {"binding_energy_from_the_valence_band_top_eV": 155.19, "counted_from": "the valence band's top"}, "ground_state": {"method": "r²SCAN+rVV10", "program": "dft", "energy_above_hull_meV_per_atom": 0, "magnetic_order": "none"}, "notes_on_the_results": {"notes": ["The same calculation in plain r²SCAN gives 156.57 eV. Part of that difference is the core's own, and alike in all of the element's crystals."]}, "run_times": {"this_property": ["HSE06 single point (5 atoms, 81 k-points): 12 s on 16 vCPUs (AMD EPYC).", "r²SCAN DFPT permittivity and Born charges with their ground state (5 atoms, 288 k-points, 5,376-point non-uniform k-mesh for the field's response in a reduced basis): 7.0 min on 32 vCPUs (Intel Xeon).", "pydefect, image-charge correction: 2 s on 4 vCPUs (AMD EPYC).", "HSE06 ΔSCF core-level binding energy from a ground state and a spin-polarised core-hole run (45 atoms, 9 k-points): 8.4 min on 32 vCPUs (AMD EPYC).", "r²SCAN+rVV10 single point (5 atoms, 81 k-points): 4 s on 4 vCPUs (Intel Xeon).", "r²SCAN single point (5 atoms, 81 k-points): 2 s on 4 vCPUs (AMD EPYC).", "r²SCAN ΔSCF core-level binding energy from a ground state and a spin-polarised core-hole run (45 atoms, 9 k-points): 3.6 min on 16 vCPUs (Intel Xeon).", "Together these used 9.2 vCPU-hours."]}}